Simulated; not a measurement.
{"material": "amorphous LaScO₃ on GaN", "family": "amorphous insulators on GaN and silicon carbide", "design": {"channel": "GaN", "host": "La", "guest": "Sc", "share": 0.5, "nitrogen": 0}, "what": "one periodic stack of amorphous LaScO₃ and GaN(0001), with two interfaces", "formula": "Ga120La21Sc21H18N120O72", "method": "Quenched from the melt with the learned potential PET-MAD, and partly relaxed in r²SCAN with the channel's inner planes held. The barriers use this stack's line-up, HSE06 edges for the channel, and dielectric-dependent PBE0 edges for the vibrating glass. The channel is two mirrored halves, whose backs are capped with hydrogen and face each other across a gap.", "check_against_measurements": {"summary": "Barriers for holes were compared with 18 photoemission values from three groups, mostly of simple oxides on GaN. A change of insulator within one group's values was 0.63 eV off, against 1.03 eV for predicting no change, but among the metal oxides alone it was hardly better than predicting no change. Barriers for electrons failed the same check (1.6 eV off, no better than no change), and oxynitrides, the interface's own dipole and the other properties are unchecked.", "properties": {"barrier for holes": {"bar": "missed, with an error in a change of 0.63 eV, where 0.5 was allowed and predicting no change gives 1.03", "least_change_taken_as_resolved": "0.65 eV"}}, "failed": {"barrier for electrons": "an error in a change of 1.63 eV, against a bar of 0.50 and 1.60 for predicting no change"}}, "known_limit": "Against 12 measured cases on GaN and SiC, ten of this method's conduction edges were within about 0.8 eV, as often high as low. MgO's was about 3 eV too low, and that of an oxide of Al and Ti 1.5 eV too high. So a change in the barrier for electrons between insulators was no better than predicting none.", "caveats": ["By our own rule, a cell is partly crystallised if its cations' strongest Bragg peak is over half a perfect crystal's. Glassy ones have 0.15 to 0.4 of it, and some lie between.", "The hybrid's gaps of these glasses can miss those of real films by about 2 eV either way. Silica's is 9.9 eV against a measured 8.9 (Afanas'ev and Stesmans, 2000), and MgO's barriers on GaN are 2.3 eV for holes and 0.1 for electrons, against a measured 1.2 and 2.8 (Supardan and colleagues, 2019)."], "against_photoemission": "This very pair wasn't compared. In the check's La₂O₃ on GaN, the barrier for holes is 0.97 eV below one group's measured value. This design may miss by another amount.", "quench_ps": 13.8, "partly_crystallised": false, "strongest_bragg_peak_of_the_cations": 0.175, "barriers_ev": {"electrons": 1.544, "holes": 0.757}, "r2scan_gap_at_one_k_point_ev": 2.156, "largest_force_left_ev_angstrom": 0.07, "structure_from_learned_potential": {"lattice_angstrom": [[9.567, 5.524, 0.0], [-9.567, 5.524, 0.0], [0.0, 0.0, 47.494]], "sites_fractional": [["Ga", 0.0011, 0.4975, 0.5957], ["Ga", 0.1639, 0.8378, 0.5926], ["Ga", 0.996, 0.9966, 0.5917], ["Ga", 0.1694, 0.3311, 0.5922], ["Ga", 0.3394, 0.6662, 0.5908], ["Ga", 0.3288, 0.1632, 0.5895], ["Ga", 0.5011, 0.4982, 0.5809], ["Ga", 0.6661, 0.8318, 0.5893], ["Ga", 0.4958, 0.9973, 0.591], ["Ga", 0.6664, 0.3283, 0.5909], ["Ga", 0.8366, 0.6626, 0.5907], ["Ga", 0.832, 0.1646, 0.5927], ["N", 0.1675, 0.6672, 0.5802], ["N", 0.331, 0.9981, 0.5768], ["N", 0.1624, 0.1635, 0.5773], ["N", 0.333, 0.4977, 0.5762], ["N", 0.5008, 0.8335, 0.5768], ["N", 0.4991, 0.3294, 0.5766], ["N", 0.6696, 0.6651, 0.5763], ["N", 0.8328, 0.9997, 0.5774], ["N", 0.6656, 0.1628, 0.5775], ["N", 0.8352, 0.495, 0.5784], ["N", 0.9977, 0.8316, 0.5771], ["N", 0.0017, 0.3332, 0.5794], ["Ga", 0.1656, 0.6666, 0.5376], ["Ga", 0.3327, 0.9987, 0.536], ["Ga", 0.1654, 0.1661, 0.5362], ["Ga", 0.3304, 0.4996, 0.5348], ["Ga", 0.4999, 0.8338, 0.5359], ["Ga", 0.5001, 0.3302, 0.5348], ["Ga", 0.6698, 0.6691, 0.5347], ["Ga", 0.8343, 0.0013, 0.5363], ["Ga", 0.6669, 0.1655, 0.5365], ["Ga", 0.8346, 0.4992, 0.5368], ["Ga", 0.0006, 0.8339, 0.5362], ["Ga", 0.9997, 0.3337, 0.5375], ["N", 0.0, 0.5, 0.5226], ["N", 0.1667, 0.8333, 0.5226], ["N", 0.0, 0.0, 0.5226], ["N", 0.1667, 0.3333, 0.5226], ["N", 0.3333, 0.6667, 0.5226], ["N", 0.3333, 0.1667, 0.5226], ["N", 0.5, 0.5, 0.5226], ["N", 0.6667, 0.8333, 0.5226], ["N", 0.5, 0.0, 0.5226], ["N", 0.6667, 0.3333, 0.5226], ["N", 0.8333, 0.6667, 0.5226], ["N", 0.8333, 0.1667, 0.5226], ["Ga", 0.0, 0.5, 0.4814], ["Ga", 0.1667, 0.8333, 0.4814], ["Ga", 0.0, 0.0, 0.4814], ["Ga", 0.1667, 0.3333, 0.4814], ["Ga", 0.3333, 0.6667, 0.4814], ["Ga", 0.3333, 0.1667, 0.4814], ["Ga", 0.5, 0.5, 0.4814], ["Ga", 0.6667, 0.8333, 0.4814], ["Ga", 0.5, 0.0, 0.4814], ["Ga", 0.6667, 0.3333, 0.4814], ["Ga", 0.8333, 0.6667, 0.4814], ["Ga", 0.8333, 0.1667, 0.4814], ["N", 0.1667, 0.6667, 0.4679], ["N", 0.3333, 1.0, 0.4679], ["N", 0.1667, 0.1667, 0.4679], ["N", 0.3333, 0.5, 0.4679], ["N", 0.5, 0.8333, 0.4679], ["N", 0.5, 0.3333, 0.4679], ["N", 0.6667, 0.6667, 0.4679], ["N", 0.8333, 1.0, 0.4679], ["N", 0.6667, 0.1667, 0.4679], ["N", 0.8333, 0.5, 0.4679], ["N", 0.0, 0.8333, 0.4679], ["N", 1.0, 0.3333, 0.4679], ["Ga", 0.1667, 0.6667, 0.4267], ["Ga", 0.3333, 1.0, 0.4267], ["Ga", 0.1667, 0.1667, 0.4267], ["Ga", 0.3333, 0.5, 0.4267], ["Ga", 0.5, 0.8333, 0.4267], ["Ga", 0.5, 0.3333, 0.4267], ["Ga", 0.6667, 0.6667, 0.4267], ["Ga", 0.8333, 1.0, 0.4267], ["Ga", 0.6667, 0.1667, 0.4267], ["Ga", 0.8333, 0.5, 0.4267], ["Ga", 0.0, 0.8333, 0.4267], ["Ga", 1.0, 0.3333, 0.4267], ["N", 0.0, 0.5, 0.4132], ["N", 0.1667, 0.8333, 0.4132], ["N", 0.0, 0.0, 0.4132], ["N", 0.1667, 0.3333, 0.4132], ["N", 0.3333, 0.6667, 0.4132], ["N", 0.3333, 0.1667, 0.4132], ["N", 0.5, 0.5, 0.4132], ["N", 0.6667, 0.8333, 0.4132], ["N", 0.5, 0.0, 0.4132], ["N", 0.6667, 0.3333, 0.4132], ["N", 0.8333, 0.6667, 0.4132], ["N", 0.8333, 0.1667, 0.4132], ["Ga", 0.0, 0.5, 0.372], ["Ga", 0.1667, 0.8333, 0.372], ["Ga", 0.0, 0.0, 0.372], ["Ga", 0.1667, 0.3333, 0.372], ["Ga", 0.3333, 0.6667, 0.372], ["Ga", 0.3333, 0.1667, 0.372], ["Ga", 0.5, 0.5, 0.372], ["Ga", 0.6667, 0.8333, 0.372], ["Ga", 0.5, 0.0, 0.372], ["Ga", 0.6667, 0.3333, 0.372], ["Ga", 0.8333, 0.6667, 0.372], ["Ga", 0.8333, 0.1667, 0.372], ["N", 0.1667, 0.6667, 0.3585], ["N", 0.3333, 1.0, 0.3585], ["N", 0.1667, 0.1667, 0.3585], ["N", 0.3333, 0.5, 0.3585], ["N", 0.5, 0.8333, 0.3585], ["N", 0.5, 0.3333, 0.3585], ["N", 0.6667, 0.6667, 0.3585], ["N", 0.8333, 1.0, 0.3585], ["N", 0.6667, 0.1667, 0.3585], ["N", 0.8333, 0.5, 0.3585], ["N", 0.0, 0.8333, 0.3585], ["N", 1.0, 0.3333, 0.3585], ["H", 0.3333, 1.0, 0.3371], ["H", 0.1667, 0.1667, 0.3371], ["H", 0.3333, 0.5, 0.3371], ["H", 0.5, 0.8333, 0.3371], ["H", 0.6667, 0.6667, 0.3371], ["H", 0.6667, 0.1667, 0.3371], ["H", 0.8333, 0.5, 0.3371], ["H", 0.0, 0.8333, 0.3371], ["H", 1.0, 0.3333, 0.3371], ["Ga", 0.001, 0.5011, 0.0004], ["Ga", 0.168, 0.8372, 0.0014], ["Ga", 0.0022, 0.0019, 0.9979], ["Ga", 0.1655, 0.3318, 0.0009], ["Ga", 0.3311, 0.6652, 0.9976], ["Ga", 0.3381, 0.1696, 0.002], ["Ga", 0.4985, 0.4977, 0.999], ["Ga", 0.6666, 0.8346, 0.0075], ["Ga", 0.5016, 0.0003, 0.9982], ["Ga", 0.6683, 0.3354, 0.0018], ["Ga", 0.8368, 0.6687, 0.9973], ["Ga", 0.8353, 0.1729, 0.0033], ["N", 0.1694, 0.669, 0.0134], ["N", 0.3378, 0.0007, 0.0139], ["N", 0.1664, 0.1646, 0.0136], ["N", 0.334, 0.5019, 0.0127], ["N", 0.4971, 0.8309, 0.0129], ["N", 0.5039, 0.3382, 0.0148], ["N", 0.6677, 0.6665, 0.0123], ["N", 0.8352, 0.0019, 0.0137], ["N", 0.6641, 0.1661, 0.0143], ["N", 0.8348, 0.504, 0.0136], ["N", 0.9983, 0.8354, 0.0128], ["N", 0.0033, 0.3381, 0.0151], ["Ga", 0.1672, 0.6667, 0.0544], ["Ga", 0.3343, 0.0001, 0.0548], ["Ga", 0.1664, 0.1661, 0.0546], ["Ga", 0.3336, 0.5007, 0.0541], ["Ga", 0.4971, 0.8329, 0.055], ["Ga", 0.5006, 0.3341, 0.0552], ["Ga", 0.667, 0.6641, 0.0548], ["Ga", 0.8359, 0.0017, 0.0556], ["Ga", 0.6653, 0.1663, 0.0551], ["Ga", 0.834, 0.5009, 0.0546], ["Ga", 0.9994, 0.8335, 0.0541], ["Ga", 0.0014, 0.3352, 0.0555], ["N", 0.0, 0.5, 0.0682], ["N", 0.1667, 0.8333, 0.0682], ["N", 0.0, 0.0, 0.0682], ["N", 0.1667, 0.3333, 0.0682], ["N", 0.3333, 0.6667, 0.0682], ["N", 0.3333, 0.1667, 0.0682], ["N", 0.5, 0.5, 0.0682], ["N", 0.6667, 0.8333, 0.0682], ["N", 0.5, 0.0, 0.0682], ["N", 0.6667, 0.3333, 0.0682], ["N", 0.8333, 0.6667, 0.0682], ["N", 0.8333, 0.1667, 0.0682], ["Ga", 0.0, 0.5, 0.1094], ["Ga", 0.1667, 0.8333, 0.1094], ["Ga", 0.0, 0.0, 0.1094], ["Ga", 0.1667, 0.3333, 0.1094], ["Ga", 0.3333, 0.6667, 0.1094], ["Ga", 0.3333, 0.1667, 0.1094], ["Ga", 0.5, 0.5, 0.1094], ["Ga", 0.6667, 0.8333, 0.1094], ["Ga", 0.5, 0.0, 0.1094], ["Ga", 0.6667, 0.3333, 0.1094], ["Ga", 0.8333, 0.6667, 0.1094], ["Ga", 0.8333, 0.1667, 0.1094], ["N", 0.1667, 0.6667, 0.1228], ["N", 0.3333, 1.0, 0.1228], ["N", 0.1667, 0.1667, 0.1228], ["N", 0.3333, 0.5, 0.1228], ["N", 0.5, 0.8333, 0.1228], ["N", 0.5, 0.3333, 0.1228], ["N", 0.6667, 0.6667, 0.1228], ["N", 0.8333, 1.0, 0.1228], ["N", 0.6667, 0.1667, 0.1228], ["N", 0.8333, 0.5, 0.1228], ["N", 0.0, 0.8333, 0.1228], ["N", 1.0, 0.3333, 0.1228], ["Ga", 0.1667, 0.6667, 0.1641], ["Ga", 0.3333, 1.0, 0.1641], ["Ga", 0.1667, 0.1667, 0.1641], ["Ga", 0.3333, 0.5, 0.1641], ["Ga", 0.5, 0.8333, 0.1641], ["Ga", 0.5, 0.3333, 0.1641], ["Ga", 0.6667, 0.6667, 0.1641], ["Ga", 0.8333, 1.0, 0.1641], ["Ga", 0.6667, 0.1667, 0.1641], ["Ga", 0.8333, 0.5, 0.1641], ["Ga", 0.0, 0.8333, 0.1641], ["Ga", 1.0, 0.3333, 0.1641], ["N", 0.0, 0.5, 0.1775], ["N", 0.1667, 0.8333, 0.1775], ["N", 0.0, 0.0, 0.1775], ["N", 0.1667, 0.3333, 0.1775], ["N", 0.3333, 0.6667, 0.1775], ["N", 0.3333, 0.1667, 0.1775], ["N", 0.5, 0.5, 0.1775], ["N", 0.6667, 0.8333, 0.1775], ["N", 0.5, 0.0, 0.1775], ["N", 0.6667, 0.3333, 0.1775], ["N", 0.8333, 0.6667, 0.1775], ["N", 0.8333, 0.1667, 0.1775], ["Ga", 0.0, 0.5, 0.2187], ["Ga", 0.1667, 0.8333, 0.2187], ["Ga", 0.0, 0.0, 0.2187], ["Ga", 0.1667, 0.3333, 0.2187], ["Ga", 0.3333, 0.6667, 0.2187], ["Ga", 0.3333, 0.1667, 0.2187], ["Ga", 0.5, 0.5, 0.2187], ["Ga", 0.6667, 0.8333, 0.2187], ["Ga", 0.5, 0.0, 0.2187], ["Ga", 0.6667, 0.3333, 0.2187], ["Ga", 0.8333, 0.6667, 0.2187], ["Ga", 0.8333, 0.1667, 0.2187], ["N", 0.1667, 0.6667, 0.2322], ["N", 0.3333, 1.0, 0.2322], ["N", 0.1667, 0.1667, 0.2322], ["N", 0.3333, 0.5, 0.2322], ["N", 0.5, 0.8333, 0.2322], ["N", 0.5, 0.3333, 0.2322], ["N", 0.6667, 0.6667, 0.2322], ["N", 0.8333, 1.0, 0.2322], ["N", 0.6667, 0.1667, 0.2322], ["N", 0.8333, 0.5, 0.2322], ["N", 0.0, 0.8333, 0.2322], ["N", 1.0, 0.3333, 0.2322], ["H", 0.3333, 1.0, 0.2537], ["H", 0.1667, 0.1667, 0.2537], ["H", 0.3333, 0.5, 0.2537], ["H", 0.5, 0.8333, 0.2537], ["H", 0.6667, 0.6667, 0.2537], ["H", 0.6667, 0.1667, 0.2537], ["H", 0.8333, 0.5, 0.2537], ["H", 0.0, 0.8333, 0.2537], ["H", 1.0, 0.3333, 0.2537], ["O", 0.2209, 0.5176, 0.6794], ["O", 0.0822, 0.2886, 0.9068], ["O", 0.6395, 0.3133, 0.6291], ["O", 0.4359, 0.8028, 0.6919], ["O", 0.5676, 0.6947, 0.9035], ["La", 0.9909, 0.3018, 0.7504], ["O", 0.8858, 0.0422, 0.7449], ["Sc", 0.9884, 0.01, 0.7131], ["O", 0.486, 0.4793, 0.9604], ["O", 0.0028, 0.6152, 0.91], ["O", 0.9299, 0.0922, 0.8473], ["O", 0.0099, 0.678, 0.7761], ["O", 0.7817, 0.1024, 0.8019], ["Sc", 0.2357, 0.1139, 0.7866], ["O", 0.3217, 0.1582, 0.6281], ["O", 0.6726, 0.4756, 0.9123], ["Sc", 0.2318, 0.3825, 0.8111], ["Sc", 0.8139, 0.8073, 0.6488], ["Sc", 0.1629, 0.693, 0.942], ["O", 0.4685, 0.8371, 0.8134], ["O", 0.0112, 0.5001, 0.6353], ["O", 0.2823, 0.2302, 0.8252], ["O", 0.1731, 0.8489, 0.9628], ["Sc", 0.7029, 0.2382, 0.7154], ["O", 0.836, 0.7185, 0.8741], ["Sc", 0.4762, 0.1578, 0.6516], ["O", 0.818, 0.3237, 0.9129], ["Sc", 0.6871, 0.1747, 0.9415], ["La", 0.8283, 0.8331, 0.925], ["O", 0.2683, 0.8242, 0.9082], ["La", 0.0109, 0.4266, 0.8832], ["O", 0.8926, 0.2713, 0.7039], ["O", 0.8274, 0.1575, 0.6316], ["O", 0.365, 0.658, 0.6288], ["O", 0.4357, 0.5146, 0.8059], ["O", 0.6792, 0.3375, 0.9623], ["Sc", 0.0943, 0.8595, 0.7512], ["La", 0.7471, 0.4767, 0.6629], ["O", 0.1567, 0.855, 0.6315], ["O", 0.2031, 0.343, 0.6302], ["O", 0.8181, 0.923, 0.685], ["Sc", 0.1657, 0.0336, 0.6522], ["O", 0.8476, 0.3176, 0.851], ["La", 0.2248, 0.7087, 0.6529], ["Sc", 0.3925, 0.9484, 0.7085], ["O", 0.0792, 0.2029, 0.7898], ["O", 0.5309, 0.9944, 0.9602], ["O", 0.4826, 0.3275, 0.673], ["O", 0.2393, 0.8151, 0.7349], ["Sc", 0.9012, 0.0075, 0.785], ["O", 0.087, 0.4409, 0.7983], ["O", 0.8314, 0.6556, 0.6293], ["La", 0.4051, 0.4905, 0.6575], ["Sc", 0.9727, 0.1713, 0.941], ["La", 0.5619, 0.118, 0.7814], ["O", 0.9373, 0.8119, 0.7248], ["O", 0.1041, 0.7678, 0.8464], ["Sc", 0.9448, 0.2615, 0.8227], ["O", 0.2961, 0.9636, 0.7915], ["O", 0.7668, 0.006, 0.9231], ["O", 0.4807, 0.9921, 0.6298], ["La", 0.352, 0.927, 0.8371], ["O", 0.1409, 0.3683, 0.849], ["O", 0.0038, 0.5252, 0.962], ["O", 0.9862, 0.9809, 0.631], ["O", 0.3476, 0.2869, 0.9113], ["O", 0.4416, 0.2615, 0.776], ["O", 0.6695, 0.8177, 0.6278], ["O", 0.7452, 0.822, 0.8071], ["O", 0.7186, 0.4963, 0.8045], ["La", 0.021, 0.2988, 0.6608], ["O", 0.5901, 0.1219, 0.6822], ["La", 0.5082, 0.8737, 0.9143], ["Sc", 0.6352, 0.5745, 0.8824], ["O", 0.4292, 0.5066, 0.7096], ["La", 0.6917, 0.9438, 0.8407], ["La", 0.3868, 0.2579, 0.7171], ["O", 0.3041, 0.0176, 0.6811], ["Sc", 0.3263, 0.6105, 0.7158], ["O", 0.0659, 0.9547, 0.8996], ["La", 0.3109, 0.4586, 0.931], ["La", 0.6294, 0.2576, 0.8723], ["Sc", 0.5587, 0.6899, 0.7848], ["La", 0.9, 0.72, 0.8167], ["O", 0.181, 0.0745, 0.7428], ["O", 0.8304, 0.6684, 0.9584], ["O", 0.1485, 0.3168, 0.9627], ["Sc", 0.8387, 0.5009, 0.9373], ["O", 0.5215, 0.1731, 0.8278], ["O", 0.5451, 0.9862, 0.8708], ["O", 0.5577, 0.4185, 0.8566], ["O", 0.0288, 0.9283, 0.7901], ["O", 0.169, 0.5188, 0.7422], ["Sc", 0.0387, 0.7727, 0.8838], ["La", 0.2338, 0.6837, 0.7765], ["La", 0.6461, 0.9762, 0.6577], ["O", 0.8481, 0.2008, 0.9656], ["O", 0.3678, 0.1815, 0.9645], ["La", 0.7867, 0.5178, 0.7571], ["O", 0.5035, 0.1108, 0.7342], ["O", 0.6713, 0.6355, 0.6732], ["Sc", 0.5106, 0.367, 0.8148], ["O", 0.7725, 0.2908, 0.7575], ["O", 0.4574, 0.7191, 0.753], ["O", 0.3208, 0.664, 0.9576], ["O", 0.521, 0.1581, 0.9168], ["O", 0.6716, 0.645, 0.7588], ["La", 0.6638, 0.7288, 0.716], ["Sc", 0.513, 0.3327, 0.938], ["La", 0.1446, 0.1771, 0.8687], ["O", 0.9836, 0.0067, 0.9589], ["O", 0.1301, 0.1477, 0.6854], ["O", 0.7013, 0.415, 0.7128], ["La", 0.2698, 0.0309, 0.9289]]}, "structure_after_r2scan": {"lattice_angstrom": [[9.567, 5.524, 0.0], [-9.567, 5.524, 0.0], [0.0, 0.0, 47.494]], "sites_fractional": [["Ga", 0.0012, 0.4982, 0.5953], ["Ga", 0.1637, 0.8378, 0.5923], ["Ga", 0.9959, 0.9964, 0.5915], ["Ga", 0.169, 0.3314, 0.5923], ["Ga", 0.3387, 0.6673, 0.5908], ["Ga", 0.3283, 0.163, 0.5893], ["Ga", 0.501, 0.4988, 0.5815], ["Ga", 0.666, 0.8328, 0.5893], ["Ga", 0.4962, 0.9983, 0.5907], ["Ga", 0.6667, 0.3291, 0.5911], ["Ga", 0.8363, 0.6631, 0.591], ["Ga", 0.8324, 0.165, 0.5926], ["N", 0.1675, 0.6677, 0.5796], ["N", 0.331, 0.9984, 0.5765], ["N", 0.1621, 0.1637, 0.5771], ["N", 0.333, 0.4985, 0.5763], ["N", 0.5007, 0.834, 0.5766], ["N", 0.499, 0.33, 0.5766], ["N", 0.6695, 0.6659, 0.5764], ["N", 0.8331, 0.0002, 0.5771], ["N", 0.6661, 0.1639, 0.5774], ["N", 0.835, 0.4959, 0.5783], ["N", 0.9973, 0.8315, 0.5769], ["N", 0.0017, 0.3335, 0.579], ["Ga", 0.1656, 0.6668, 0.5377], ["Ga", 0.3327, 0.9987, 0.5361], ["Ga", 0.1651, 0.1661, 0.5364], ["Ga", 0.3305, 0.4996, 0.5351], ["Ga", 0.4999, 0.834, 0.536], ["Ga", 0.5001, 0.3304, 0.5351], ["Ga", 0.6698, 0.6691, 0.5351], ["Ga", 0.8344, 0.0014, 0.5365], ["Ga", 0.667, 0.1658, 0.5366], ["Ga", 0.8346, 0.4994, 0.537], ["Ga", 0.0004, 0.8338, 0.5364], ["Ga", 0.9997, 0.3337, 0.5376], ["N", 0.0, 0.5, 0.5226], ["N", 0.1667, 0.8333, 0.5226], ["N", 0.0, 0.0, 0.5226], ["N", 0.1667, 0.3333, 0.5226], ["N", 0.3333, 0.6667, 0.5226], ["N", 0.3333, 0.1667, 0.5226], ["N", 0.5, 0.5, 0.5226], ["N", 0.6667, 0.8333, 0.5226], ["N", 0.5, 0.0, 0.5226], ["N", 0.6667, 0.3333, 0.5226], ["N", 0.8333, 0.6667, 0.5226], ["N", 0.8333, 0.1667, 0.5226], ["Ga", 0.0, 0.5, 0.4814], ["Ga", 0.1667, 0.8333, 0.4814], ["Ga", 0.0, 0.0, 0.4814], ["Ga", 0.1667, 0.3333, 0.4814], ["Ga", 0.3333, 0.6667, 0.4814], ["Ga", 0.3333, 0.1667, 0.4814], ["Ga", 0.5, 0.5, 0.4814], ["Ga", 0.6667, 0.8333, 0.4814], ["Ga", 0.5, 0.0, 0.4814], ["Ga", 0.6667, 0.3333, 0.4814], ["Ga", 0.8333, 0.6667, 0.4814], ["Ga", 0.8333, 0.1667, 0.4814], ["N", 0.1667, 0.6667, 0.4679], ["N", 0.3333, 1.0, 0.4679], ["N", 0.1667, 0.1667, 0.4679], ["N", 0.3333, 0.5, 0.4679], ["N", 0.5, 0.8333, 0.4679], ["N", 0.5, 0.3333, 0.4679], ["N", 0.6667, 0.6667, 0.4679], ["N", 0.8333, 1.0, 0.4679], ["N", 0.6667, 0.1667, 0.4679], ["N", 0.8333, 0.5, 0.4679], ["N", 0.0, 0.8333, 0.4679], ["N", 1.0, 0.3333, 0.4679], ["Ga", 0.1667, 0.6667, 0.4267], ["Ga", 0.3333, 1.0, 0.4267], ["Ga", 0.1667, 0.1667, 0.4267], ["Ga", 0.3333, 0.5, 0.4267], ["Ga", 0.5, 0.8333, 0.4267], ["Ga", 0.5, 0.3333, 0.4267], ["Ga", 0.6667, 0.6667, 0.4267], ["Ga", 0.8333, 1.0, 0.4267], ["Ga", 0.6667, 0.1667, 0.4267], ["Ga", 0.8333, 0.5, 0.4267], ["Ga", 0.0, 0.8333, 0.4267], ["Ga", 1.0, 0.3333, 0.4267], ["N", 0.0, 0.5, 0.4132], ["N", 0.1667, 0.8333, 0.4132], ["N", 0.0, 0.0, 0.4132], ["N", 0.1667, 0.3333, 0.4132], ["N", 0.3333, 0.6667, 0.4132], ["N", 0.3333, 0.1667, 0.4132], ["N", 0.5, 0.5, 0.4132], ["N", 0.6667, 0.8333, 0.4132], ["N", 0.5, 0.0, 0.4132], ["N", 0.6667, 0.3333, 0.4132], ["N", 0.8333, 0.6667, 0.4132], ["N", 0.8333, 0.1667, 0.4132], ["Ga", 0.0, 0.5, 0.372], ["Ga", 0.1667, 0.8333, 0.372], ["Ga", 0.0, 0.0, 0.372], ["Ga", 0.1667, 0.3333, 0.372], ["Ga", 0.3333, 0.6667, 0.372], ["Ga", 0.3333, 0.1667, 0.372], ["Ga", 0.5, 0.5, 0.372], ["Ga", 0.6667, 0.8333, 0.372], ["Ga", 0.5, 0.0, 0.372], ["Ga", 0.6667, 0.3333, 0.372], ["Ga", 0.8333, 0.6667, 0.372], ["Ga", 0.8333, 0.1667, 0.372], ["N", 0.1667, 0.6667, 0.3585], ["N", 0.3333, 1.0, 0.3585], ["N", 0.1667, 0.1667, 0.3585], ["N", 0.3333, 0.5, 0.3585], ["N", 0.5, 0.8333, 0.3585], ["N", 0.5, 0.3333, 0.3585], ["N", 0.6667, 0.6667, 0.3585], ["N", 0.8333, 1.0, 0.3585], ["N", 0.6667, 0.1667, 0.3585], ["N", 0.8333, 0.5, 0.3585], ["N", 0.0, 0.8333, 0.3585], ["N", 1.0, 0.3333, 0.3585], ["H", 0.3333, 1.0, 0.3371], ["H", 0.1667, 0.1667, 0.3371], ["H", 0.3333, 0.5, 0.3371], ["H", 0.5, 0.8333, 0.3371], ["H", 0.6667, 0.6667, 0.3371], ["H", 0.6667, 0.1667, 0.3371], ["H", 0.8333, 0.5, 0.3371], ["H", 0.0, 0.8333, 0.3371], ["H", 1.0, 0.3333, 0.3371], ["Ga", 0.0004, 0.5012, 0.9999], ["Ga", 0.1675, 0.8376, 0.001], ["Ga", 0.0016, 0.0018, 0.9977], ["Ga", 0.1644, 0.3316, 0.0005], ["Ga", 0.3305, 0.6655, 0.997], ["Ga", 0.3374, 0.1694, 0.0017], ["Ga", 0.4976, 0.4974, 0.9987], ["Ga", 0.6664, 0.8349, 0.0071], ["Ga", 0.5013, 0.0001, 0.9979], ["Ga", 0.6679, 0.3356, 0.0014], ["Ga", 0.8362, 0.6687, 0.9971], ["Ga", 0.8346, 0.1729, 0.0029], ["N", 0.1691, 0.6693, 0.0131], ["N", 0.3375, 0.0008, 0.0138], ["N", 0.1661, 0.1649, 0.0135], ["N", 0.3332, 0.502, 0.0124], ["N", 0.4966, 0.8308, 0.0128], ["N", 0.5034, 0.3381, 0.0146], ["N", 0.6671, 0.6664, 0.0123], ["N", 0.8351, 0.0024, 0.0136], ["N", 0.6638, 0.1664, 0.0142], ["N", 0.8346, 0.504, 0.0134], ["N", 0.998, 0.8355, 0.0128], ["N", 0.0028, 0.3383, 0.0149], ["Ga", 0.1671, 0.6668, 0.0541], ["Ga", 0.3342, 0.0001, 0.0545], ["Ga", 0.1664, 0.1662, 0.0544], ["Ga", 0.3333, 0.5007, 0.0538], ["Ga", 0.4968, 0.8328, 0.0548], ["Ga", 0.5006, 0.3341, 0.055], ["Ga", 0.6669, 0.6641, 0.0546], ["Ga", 0.8359, 0.0019, 0.0553], ["Ga", 0.6652, 0.1664, 0.0548], ["Ga", 0.834, 0.5009, 0.0543], ["Ga", 0.9993, 0.8336, 0.054], ["Ga", 0.0014, 0.3353, 0.0552], ["N", 0.0, 0.5, 0.0682], ["N", 0.1667, 0.8333, 0.0682], ["N", 0.0, 0.0, 0.0682], ["N", 0.1667, 0.3333, 0.0682], ["N", 0.3333, 0.6667, 0.0682], ["N", 0.3333, 0.1667, 0.0682], ["N", 0.5, 0.5, 0.0682], ["N", 0.6667, 0.8333, 0.0682], ["N", 0.5, 0.0, 0.0682], ["N", 0.6667, 0.3333, 0.0682], ["N", 0.8333, 0.6667, 0.0682], ["N", 0.8333, 0.1667, 0.0682], ["Ga", 0.0, 0.5, 0.1094], ["Ga", 0.1667, 0.8333, 0.1094], ["Ga", 0.0, 0.0, 0.1094], ["Ga", 0.1667, 0.3333, 0.1094], ["Ga", 0.3333, 0.6667, 0.1094], ["Ga", 0.3333, 0.1667, 0.1094], ["Ga", 0.5, 0.5, 0.1094], ["Ga", 0.6667, 0.8333, 0.1094], ["Ga", 0.5, 0.0, 0.1094], ["Ga", 0.6667, 0.3333, 0.1094], ["Ga", 0.8333, 0.6667, 0.1094], ["Ga", 0.8333, 0.1667, 0.1094], ["N", 0.1667, 0.6667, 0.1228], ["N", 0.3333, 1.0, 0.1228], ["N", 0.1667, 0.1667, 0.1228], ["N", 0.3333, 0.5, 0.1228], ["N", 0.5, 0.8333, 0.1228], ["N", 0.5, 0.3333, 0.1228], ["N", 0.6667, 0.6667, 0.1228], ["N", 0.8333, 1.0, 0.1228], ["N", 0.6667, 0.1667, 0.1228], ["N", 0.8333, 0.5, 0.1228], ["N", 0.0, 0.8333, 0.1228], ["N", 1.0, 0.3333, 0.1228], ["Ga", 0.1667, 0.6667, 0.1641], ["Ga", 0.3333, 1.0, 0.1641], ["Ga", 0.1667, 0.1667, 0.1641], ["Ga", 0.3333, 0.5, 0.1641], ["Ga", 0.5, 0.8333, 0.1641], ["Ga", 0.5, 0.3333, 0.1641], ["Ga", 0.6667, 0.6667, 0.1641], ["Ga", 0.8333, 1.0, 0.1641], ["Ga", 0.6667, 0.1667, 0.1641], ["Ga", 0.8333, 0.5, 0.1641], ["Ga", 0.0, 0.8333, 0.1641], ["Ga", 1.0, 0.3333, 0.1641], ["N", 0.0, 0.5, 0.1775], ["N", 0.1667, 0.8333, 0.1775], ["N", 0.0, 0.0, 0.1775], ["N", 0.1667, 0.3333, 0.1775], ["N", 0.3333, 0.6667, 0.1775], ["N", 0.3333, 0.1667, 0.1775], ["N", 0.5, 0.5, 0.1775], ["N", 0.6667, 0.8333, 0.1775], ["N", 0.5, 0.0, 0.1775], ["N", 0.6667, 0.3333, 0.1775], ["N", 0.8333, 0.6667, 0.1775], ["N", 0.8333, 0.1667, 0.1775], ["Ga", 0.0, 0.5, 0.2187], ["Ga", 0.1667, 0.8333, 0.2187], ["Ga", 0.0, 0.0, 0.2187], ["Ga", 0.1667, 0.3333, 0.2187], ["Ga", 0.3333, 0.6667, 0.2187], ["Ga", 0.3333, 0.1667, 0.2187], ["Ga", 0.5, 0.5, 0.2187], ["Ga", 0.6667, 0.8333, 0.2187], ["Ga", 0.5, 0.0, 0.2187], ["Ga", 0.6667, 0.3333, 0.2187], ["Ga", 0.8333, 0.6667, 0.2187], ["Ga", 0.8333, 0.1667, 0.2187], ["N", 0.1667, 0.6667, 0.2322], ["N", 0.3333, 1.0, 0.2322], ["N", 0.1667, 0.1667, 0.2322], ["N", 0.3333, 0.5, 0.2322], ["N", 0.5, 0.8333, 0.2322], ["N", 0.5, 0.3333, 0.2322], ["N", 0.6667, 0.6667, 0.2322], ["N", 0.8333, 1.0, 0.2322], ["N", 0.6667, 0.1667, 0.2322], ["N", 0.8333, 0.5, 0.2322], ["N", 0.0, 0.8333, 0.2322], ["N", 1.0, 0.3333, 0.2322], ["H", 0.3333, 1.0, 0.2537], ["H", 0.1667, 0.1667, 0.2537], ["H", 0.3333, 0.5, 0.2537], ["H", 0.5, 0.8333, 0.2537], ["H", 0.6667, 0.6667, 0.2537], ["H", 0.6667, 0.1667, 0.2537], ["H", 0.8333, 0.5, 0.2537], ["H", 0.0, 0.8333, 0.2537], ["H", 1.0, 0.3333, 0.2537], ["O", 0.2155, 0.5198, 0.6796], ["O", 0.0826, 0.2893, 0.9068], ["O", 0.6388, 0.3151, 0.629], ["O", 0.4402, 0.8041, 0.6922], ["O", 0.5546, 0.6882, 0.9034], ["La", 0.9836, 0.3033, 0.7512], ["O", 0.8807, 0.0411, 0.7446], ["Sc", 0.9872, 0.0156, 0.7125], ["O", 0.4857, 0.4803, 0.9602], ["O", 0.9991, 0.6158, 0.9097], ["O", 0.9345, 0.0974, 0.8458], ["O", 0.001, 0.6778, 0.7744], ["O", 0.7849, 0.1105, 0.8012], ["Sc", 0.233, 0.1143, 0.7856], ["O", 0.3188, 0.1559, 0.6275], ["O", 0.6707, 0.4755, 0.9121], ["Sc", 0.2305, 0.3839, 0.8104], ["Sc", 0.8115, 0.8094, 0.6491], ["Sc", 0.1604, 0.6935, 0.9416], ["O", 0.4712, 0.8426, 0.8123], ["O", 0.0131, 0.5018, 0.6344], ["O", 0.2789, 0.2315, 0.8244], ["O", 0.1712, 0.8487, 0.9625], ["Sc", 0.6985, 0.2364, 0.7157], ["O", 0.8299, 0.7221, 0.8752], ["Sc", 0.4735, 0.1572, 0.6513], ["O", 0.8155, 0.3228, 0.9132], ["Sc", 0.6848, 0.1752, 0.9414], ["La", 0.8267, 0.8333, 0.9249], ["O", 0.2646, 0.8249, 0.9079], ["La", 0.0091, 0.4258, 0.8837], ["O", 0.8873, 0.2689, 0.704], ["O", 0.8284, 0.1581, 0.6311], ["O", 0.3621, 0.6618, 0.6288], ["O", 0.4331, 0.5146, 0.8048], ["O", 0.678, 0.3375, 0.9621], ["Sc", 0.0882, 0.8594, 0.7496], ["La", 0.734, 0.4769, 0.664], ["O", 0.1549, 0.8537, 0.6308], ["O", 0.2017, 0.3442, 0.63], ["O", 0.816, 0.9294, 0.6842], ["Sc", 0.1645, 0.0359, 0.6523], ["O", 0.8457, 0.3201, 0.8513], ["La", 0.2183, 0.7081, 0.6533], ["Sc", 0.3897, 0.9472, 0.7082], ["O", 0.0814, 0.2066, 0.7882], ["O", 0.5297, 0.9929, 0.9601], ["O", 0.4777, 0.3294, 0.6719], ["O", 0.2336, 0.8134, 0.7337], ["Sc", 0.9008, 0.012, 0.7848], ["O", 0.0851, 0.4434, 0.7981], ["O", 0.8259, 0.6555, 0.6294], ["La", 0.4007, 0.4957, 0.6585], ["Sc", 0.972, 0.1712, 0.9407], ["La", 0.5578, 0.1162, 0.7814], ["O", 0.9391, 0.8177, 0.7216], ["O", 0.0989, 0.7744, 0.846], ["Sc", 0.9451, 0.2685, 0.8228], ["O", 0.2938, 0.964, 0.7912], ["O", 0.7657, 0.0041, 0.9223], ["O", 0.4823, 0.9959, 0.6292], ["La", 0.3492, 0.9267, 0.8369], ["O", 0.1399, 0.3723, 0.8486], ["O", 0.0021, 0.5253, 0.9617], ["O", 0.9852, 0.9792, 0.6305], ["O", 0.3496, 0.2901, 0.9109], ["O", 0.442, 0.2635, 0.7754], ["O", 0.6695, 0.822, 0.6275], ["O", 0.7443, 0.8275, 0.8075], ["O", 0.713, 0.4995, 0.8045], ["La", 0.0186, 0.2996, 0.6613], ["O", 0.5863, 0.1246, 0.6819], ["La", 0.5047, 0.8724, 0.9143], ["Sc", 0.6292, 0.5737, 0.8826], ["O", 0.4219, 0.5045, 0.7099], ["La", 0.694, 0.9518, 0.8405], ["La", 0.3888, 0.2628, 0.7172], ["O", 0.3018, 0.0157, 0.6801], ["Sc", 0.3219, 0.6114, 0.7164], ["O", 0.0654, 0.9579, 0.8992], ["La", 0.3112, 0.4604, 0.9307], ["La", 0.6263, 0.259, 0.8723], ["Sc", 0.5551, 0.6961, 0.7854], ["La", 0.8971, 0.7251, 0.8156], ["O", 0.1804, 0.0766, 0.7416], ["O", 0.8292, 0.6689, 0.9583], ["O", 0.1465, 0.3168, 0.9624], ["Sc", 0.8367, 0.5013, 0.937], ["O", 0.5158, 0.1732, 0.8283], ["O", 0.5403, 0.984, 0.8708], ["O", 0.5544, 0.4199, 0.8565], ["O", 0.0264, 0.93, 0.7884], ["O", 0.1625, 0.519, 0.742], ["Sc", 0.0327, 0.7741, 0.8835], ["La", 0.2267, 0.6854, 0.7762], ["La", 0.6453, 0.9791, 0.6581], ["O", 0.8456, 0.1988, 0.9653], ["O", 0.3664, 0.1813, 0.9644], ["La", 0.7726, 0.515, 0.7573], ["O", 0.502, 0.105, 0.7342], ["O", 0.6639, 0.6403, 0.6733], ["Sc", 0.5067, 0.368, 0.8148], ["O", 0.7665, 0.2925, 0.7572], ["O", 0.4517, 0.7203, 0.753], ["O", 0.3191, 0.6648, 0.9571], ["O", 0.518, 0.1575, 0.9169], ["O", 0.6731, 0.6589, 0.7588], ["La", 0.6593, 0.7404, 0.7163], ["Sc", 0.5118, 0.3329, 0.9379], ["La", 0.1457, 0.1808, 0.8682], ["O", 0.9823, 0.0067, 0.9589], ["O", 0.1275, 0.1501, 0.6841], ["O", 0.6869, 0.4089, 0.7129], ["La", 0.2674, 0.031, 0.9287]]}, "definitions": "The barrier for holes is the channel's valence edge less the insulator's, and that for electrons is the insulator's conduction edge less the channel's. By our own rule, the glass's valence edge passes over one filled level for every 20 anions, which in oxides usually puts it 0.2 to 0.7 eV under the highest, and with nitrogen can put it further. Its conduction edge passes over up to as many empty levels that are spread over fewer than ten atoms.", "run_times": ["r²SCAN and HSE06 on the channel's crystal (4 atoms): 11 s on 16 vCPUs (Intel Xeon).", "melt, quench and vibrations of the glass with PET-MAD, 6 runs (100 atoms): 2,043 to 2,118 s each on 4 vCPUs (AMD EPYC).", "r²SCAN relaxation of the glass in the DFT code, 6 runs (100 atoms): 109 to 695 s each on 16 vCPUs (AMD EPYC, Intel Xeon).", "levels of the glass in the DFT code, once with HSE06 and twice with dielectric-dependent PBE0, 6 runs (100 atoms): 292 to 590 s each on 16 vCPUs (AMD EPYC, Intel Xeon).", "melt and quench of the insulator on the channel with PET-MAD, 10 runs (282 atoms): 1,268 to 2,805 s each on 16 vCPUs (AMD EPYC).", "r²SCAN relaxation of the stack in the DFT code, 10 runs (372 atoms): 498 to 1,665 s each on 16 vCPUs (Intel Xeon)."]}